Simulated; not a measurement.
{"formula": "GaAlP2", "space_group": "I-42d", "property": "point defect", "of": {"defect": "Ga on Al's site"}, "method": {"name": "HSE06 supercell at one k-point, with the atoms held where r²SCAN left them after a search in PBEsol, and corrected for its size", "program": "VASP 6.6.1, with our DFT code for the band gap and the permittivities, and pydefect 0.10.1 for the correction", "known_error": "This sort of defect wasn't checked systematically, but donors' levels deeper than 0.1 eV were 0.3 eV from measured ones on average, and anion vacancies' 0.5 eV."}, "notes": ["VASP then ran HSE06 on one of the defect's structures and on the perfect cell, with the atoms held. Those are the states that were stable in r²SCAN or might become so, and the hybrid hasn't tested any other charge. The valence-band top is the perfect cell's highest level, moved by r²SCAN's step from its k-point to the true top, and the gap of 2.3 eV is HSE06's by our DFT code.", "An electron that might trap itself beside it wasn't sought. Only the nearest neighbours are listed, so longer bonds may be left out.", "The remaining notes are on the crystal's structure and ground state.", "The gap in r²SCAN is typically 20 to 30% too narrow, by our tests."], "caution": "Some of these results are doubtful; see the notes after them.", "values": {"host_band_gap_eV": 2.28, "stable_charges": [0], "transition_levels": []}, "structure": {"cell": {"a": 5.465, "c": 10.935}, "sites": [["Ga", "4a", 0, 0, 0], ["Al", "4b", 0, 0, 0.5], ["P", "8d", 0.2496, 0.25, 0.125]], "relaxed_in": "r²SCAN", "starting_structure": "a calculated one from the Alexandria database"}, "ground_state": {"method": "r²SCAN", "program": "our DFT code", "energy_above_hull_meV_per_atom": 4, "magnetic_order": "none"}, "notes_on_the_results": {"notes": ["Charges from +2 to −2 were calculated, in a supercell of 48 atoms whose images lie 10.2 Å apart. There, at one mean-value k-point, away from Γ, VASP relaxed 17 defect structures with PBEsol, and then, with r²SCAN, the best at each charge that the defect held. A relaxation stops, often at its first step in the second functional, once it is predicted to gain under 4 meV more in the first or 8 meV in the second, and that gain is counted. One that runs out of steps may have up to 50 meV left. The size correction (after Kumagai and Oba) uses a static permittivity of 10.4.", "The defect is neutral at every Fermi level, with no level found in the gap. No positive state was found to be stable in the gap. No negative state was found to be stable in the gap.", "Counting from the valence-band top, the study from r²SCAN's energies, in the same gap, has no level in the gap.", "At a charge of 0, it has 4 P at 2.37 Å, where Al had 4 P at 2.37 Å.", "Another form of this crystal is 1 meV per atom lower, so this one may be unstable to a distortion that this supercell can't hold."]}, "run_times": {"this_property": ["Our DFT code, r²SCAN single point (8 atoms, 75 k-points): 6 s on 4 vCPUs (AMD EPYC).", "Our DFT code, HSE06 single point with band energies (8 atoms, 75 k-points, bands at 3 k-points): 28 s on 16 vCPUs (AMD EPYC).", "Our DFT code, r²SCAN single point with band energies (8 atoms, 147 k-points, bands at 4 k-points): 9 s on 4 vCPUs (AMD EPYC).", "Our DFT code, r²SCAN DFPT Γ-point phonons, permittivity and Born charges with their ground state (8 atoms, 5×5×5 k-mesh, further k-points of its own for the field's response): 27 s on 16 vCPUs (AMD EPYC).", "pydefect, finite-size charge corrections, 14 runs: 2 s each on 4 vCPUs (AMD EPYC), summing to 28 s.", "Its runs, timed or not, include those on the perfect crystal, and the semilocal search for the defect's structures."]}}